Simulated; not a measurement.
{"formula": "Ga2S3", "space_group": "P6_1", "property": "point defect", "of": {"defect": "Cl on S's site", "site": ["S", "6a", 0.0138, 0.6744, 0.7113]}, "method": {"name": "r²SCAN supercell at one k-point, searched from several starting structures in PBEsol, corrected for its size, and set against HSE06's band edges", "program": "VASP 6.6.1, with our DFT code for the band edges and the permittivity, and pydefect 0.10.1 for the correction", "known_error": "Twenty donors' levels were 0.15 eV from measured ones on average, but the seven deeper than 0.1 eV were 0.4 off and the worst 1.4; formation energies were 0.5 eV off for Schottky and Frenkel pairs, nearly all in halides, and a like calculation of neutral oxygen vacancies was 0.8 eV off."}, "notes": ["The remaining notes are on the crystal's structure and ground state.", "The gap in r²SCAN is typically 20 to 30% too narrow, by our tests."], "caution": "Some of these results are doubtful; see the notes after them.", "values": {"host_band_gap_eV": 2.93, "stable_charges": null, "transition_levels": [{"charges": "+1/0", "above_valence_band_eV": null, "below_conduction_band_eV": null}, {"charges": "0/-1", "above_valence_band_eV": null, "below_conduction_band_eV": null}], "formation_energy_with_fermi_level_at_valence_band_top_eV": {"+1": -0.86, "0": null, "-1": 3.47, "-2": 6.77, "-3": 9.87}, "formation_energy_with_fermi_level_in_mid_gap_eV": null, "growth_for_these_energies": {"favours_the_defect": "most", "chemical_potentials_from_elements_at_0_K_eV": {"Cl": -1.65, "S": -0.95}, "in_equilibrium_with": ["solid GaS from the Materials Project", "solid GaSCl (structure by analogy)"]}, "unpaired_electrons": {"+1": 0, "0": 1, "-1": 0}}, "structure": {"cell": {"a": 6.477, "c": 18.14}, "sites": [["Ga", "6a", 0.0055, 0.3316, 0], ["Ga", "6a", 0.0183, 0.364, 0.6636], ["S", "6a", 0.0014, 0.3457, 0.872], ["S", "6a", 0.0149, 0.3337, 0.5363], ["S", "6a", 0.0138, 0.6744, 0.7113]], "relaxed_in": "r²SCAN", "starting_structure": "a calculated one from the Materials Cloud three-dimensional crystals database, as copied in the data set Massive Atomic Diversity"}, "ground_state": {"method": "r²SCAN", "program": "our DFT code", "energy_above_hull_meV_per_atom": 0, "magnetic_order": "none"}, "notes_on_the_results": {"notes": ["Charges from +1 to −3 were calculated, in a supercell of 90 atoms whose images lie 11.2 Å apart. There, at one mean-value k-point, away from Γ, VASP relaxed 20 defect structures with PBEsol, and then, with r²SCAN, the best at each charge that the defect held. A relaxation stops, often at its first step in the second functional, once it is predicted to gain under 4 meV more in the first or 8 meV in the second, and that gain is counted. One that runs out of steps may have up to 50 meV left. The size correction (after Kumagai and Oba) uses a static permittivity of 8.5 to 10.9 by axis. Of three sites it is on the one that is lowest at a charge of +1, by 0.17 and 0.56 eV in PBEsol. Its other charges were started only there, and on another site its levels may differ.", "Aligned by the mean electrostatic potential, HSE06's valence-band top lies 0.42 eV below r²SCAN's, and its conduction-band bottom 0.20 eV above r²SCAN's, whose gap is 2.31 eV with the supercell's settings. Unless it is said below, a deep level stays put while those edges move, so its depth changes by that edge's shift.", "The charges' crossing (+1/−1) lies 2.16 eV above the valence-band top.", "At a charge of +1, it has 2 Ga at 2.32 Å, where S had 2 Ga at 2.20 Å. At a charge of −1, it has 1 Ga at 2.25 Å, where S had 2 Ga at 2.20 Å (of which 1 Ga is now 2.98 Å away), and lies 1.0 Å off the site. At a charge of 0 the defect has the localised electron. 43% of its orbital is on one Ga, with 33% in all on three S and 12% on one Cl nearby. The Ga's 3 bonds to S, of 2.27 Å, lengthen by 0.15 Å, and its bond to Cl, of 2.32 Å, lengthens by 0.31 Å. The Ga moves 0.18 Å relative to those neighbours.", "At a charge of −3 it or the atoms near it can rearrange, but the best such structure that was found misses being stable by 0.55 eV where it comes nearest: it has 1 Ga at 2.25 Å, where S had 2 Ga at 2.20 Å (of which 2 Ga are now 2.83 to 3.80 Å away), and lies 1.3 Å off the site, and one Ga atom has moved 2.0 Å away from the defect's site.", "The following capture's numbers are only for information, and aren't settled, since the energy of one of its two charges isn't. At a charge of 0 the defect can capture a hole from the valence-band top, which frees 2.01 eV. The atoms then move, by 5.0 amu^½ Å in mass-weighted distance, and give 1.05 eV to phonons, so the emission peaks at 0.96 eV. Of that relaxation, 0.10 eV is the correction for the cell's size, mostly for the ions' polarisation beyond it. The motion and its forces are only those within the cell. By the forces that set off that motion, the phonons' mean energy is 28 meV, and so the Huang–Rhys factor is 37. That makes the band 0.40 eV wide at half its height in the cold, and 0.57 eV at 300 K. The two states' parabolas cross 0.22 eV up, which is the classical barrier to capture without light. Any error in HSE06's gap passes into these energies.", "At a charge of 0 the electron is loosely trapped. In our tests such ones came out up to 1.1 eV deeper than in HSE06, so that charge's energy and levels aren't settled. That charge may be the lowest in mid-gap, so the energy there isn't settled.", "These numbers aren't settled, and are only for information. The charges that came out stable are +1, 0 and −1. With the Fermi level at the valence-band top, the formation energy came out at 1.15 eV at a charge of 0. A localised carrier's energy is from an orbital of the distorted cell without it, and moves with its band edge from r²SCAN to HSE06. Counted from the valence-band top, the runs put the level (+1/0) at 2.01 eV and the level (0/−1) at 2.32 eV. In mid-gap the formation energy came out at 0.60 eV.", "Cl₂ is taken as no richer than at 1000 K and 1 bar, and all else is at 0 K. With the Fermi level less than 0.86 eV above the valence-band top its energy is below zero, so it would form until it had pushed the Fermi level back.", "Only the nearest neighbours are listed, so longer bonds may be left out. HSE06 often makes so wide a gap too narrow, by a few tenths of an eV or, in the widest, by over 2 eV, so levels may lie further from one edge or both than is given, and one just inside the true gap may be missed. The edges' error also passes into the formation energies of charged states, and of those with a shallow or localised carrier."]}, "run_times": {"this_property": ["Our DFT code, r²SCAN single point (30 atoms, 32 k-points): 25 s on 4 vCPUs (AMD EPYC).", "Our DFT code, HSE06 single point with band energies (30 atoms, 32 k-points, bands at 2 k-points): 3.2 min on 32 vCPUs (AMD EPYC).", "Our DFT code, r²SCAN single point with band energies (30 atoms, 50 k-points, bands at 4 k-points): 13 s on 16 vCPUs (AMD EPYC).", "Our DFT code, r²SCAN DFPT Γ-point phonons, permittivity and Born charges with their ground state (30 atoms, 50 k-points, further k-points of its own for the field's response): 4.8 min on 16 vCPUs (AMD EPYC).", "pydefect, finite-size charge corrections, 25 runs: 2 to 4 s each on 4 vCPUs, summing to 57 s.", "Its runs, timed or not, include those on the perfect crystal, and any on an element, but not those behind its hull of competing phases."]}}